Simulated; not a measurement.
{"formula": "Cs3InU3S8", "space_group": "R-3m", "property": "magnetic ground state among collinear orders", "method": {"name": "r²SCAN+rVV10", "program": "dft", "known_error": "On compounds of Ce, Yb and the actinides in our tests, it told rightly whether a magnet has a net moment or is an antiferromagnet in 29 of 41, and gave moments to 30 of 43 that have no magnetic order. Its competing phases and elements may have used any of our builds. Put on one zero, their energies agreed within 0.13 meV per atom in nine of ten, but about one magnetic run in fifty ended in another state."}, "notes": ["The moments are spins alone, and a site's is that within a sphere whose radius is about 0.4 of its atom's shortest bond.", "A label such as S1 counts that element's sites, in the structure's order.", "The values with spin–orbit coupling rest on a further run, with no atom moved and the spins started along c. All the others leave it out. A small change in an actinide's spin doesn't show that the coupling matters little.", "The polarisation is averaged over about 0.1 eV.", "A partly filled 5f shell has several states in r²SCAN, and a calculation can end in one that is up to 0.1 eV per atom above the lowest, with another gap and another ranking of the magnetic orders.", "The moments on uranium are the spins alone, without the orbital moment, which opposes the spin and is usually as large or larger. The real moments on uranium, and their order, may be quite different, or they may vanish.", "r²SCAN puts the filled 5f levels of uranium too high and the empty ones too low, which can close a gap, and then makes its magnetic order and spin polarisation unreliable.", "r²SCAN+rVV10 can give a metal moments that are too large, or that the real one lacks, and can choose the wrong order."], "caution": "Some of these results are doubtful; see the notes after them.", "values": {"magnetic_order": "ferromagnetic", "kind_of_order_is_decided_in_this_method": false, "net_moment_μB_per_formula_unit": 7.73, "magnetisation_T": 0.19, "site_moments_μB": {"In": 0.03, "U": 2.28, "S1": -0.05, "S2": -0.04}, "spin_polarisation_at_fermi_level_percent": 78, "with_spin_orbit": {"sizes_of_spin_moments_μB": {"U": 2.12}, "net_spin_moment_μB_per_formula_unit": 7.18}, "without_it_on_the_same_k_points": {"sizes_of_spin_moments_μB": {"U": 2.27}, "net_spin_moment_μB_per_formula_unit": 7.68}, "list_of_orders": [{"order": "parallel spins", "energy_meV_per_magnetic_atom": 0}, {"order": "spins opposed in none of the U–U pairs at 4.05 Å and all at 8.46 Å", "energy_meV_per_magnetic_atom": 0.9}, {"order": "spins opposed in 1/3 of the U–U pairs at 4.05 Å and 1/6 at 8.46 Å", "energy_meV_per_magnetic_atom": 57}, {"order": "spins opposed in 1/3 of the U–U pairs at 4.05 Å and 2/3 at 8.46 Å", "energy_meV_per_magnetic_atom": 60}]}, "structure": {"cell": {"a": 8.106, "c": 24.384}, "sites": [["Cs", "9d", 0.5, 0, 0.5], ["In", "3a", 0, 0, 0], ["U", "9e", 0.5, 0, 0], ["S", "6c", 0, 0, 0.2722], ["S", "18h", 0.1684, 0.8316, 0.607]], "relaxed_in": "r²SCAN+rVV10", "starting_structure": "a calculated one from the Alexandria database"}, "ground_state": {"method": "r²SCAN+rVV10", "program": "dft", "energy_above_hull_meV_per_atom": 45}, "notes_on_the_results": {"notes": ["By their coarse meshes of k-points, the list's energies can be several meV off.", "The magnetic order is undecided, since the lowest states are too close to rank with confidence. One of them has opposed spins and no net moment, and the values are for another.", "This is the lowest state found from seven collinear starts. The list's distances and energies, per U, are from rougher runs with fewer k-points, on the structure relaxed from parallel spins. With the full k-points, and relaxed only where that promised a gain, the best other state lies 0.3 meV per U higher. The list leaves out further states, from +82 up."]}}